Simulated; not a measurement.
{"subject": "Segregation of W in place of Sc to the coincidence interface of Al3Sc(111) with Ti(0001)", "series": ["Guests in place of Sc at the coincidence interface of Al3Sc(111) with Ti(0001), in which the guest changes", "W in place of Sc at the interfaces of Al3Sc (L12), in which the other material or the faces that meet changes"], "method": "Plane-wave PAW r²SCAN, at a cutoff of 360 eV, with no spin–orbit coupling, zero-point energy or entropy. The periodic cell has 120 sites and one guest for every 0.87 nm² of the interface, 10.0 Å from its images. Its size is fixed, and its second interface, whose atoms are held, is 14.2 Å away across the Al3Sc. The learned potential PET-MAD proposed forms at the interface from 20 starts. r²SCAN relaxed 2 of those forms, mostly the likeliest to be lowest. The perfect crystal, in a cell of 108 sites, was searched likewise. Throughout, the perfect crystal included, the guest replaces one Sc atom. It may prefer another sort of site, which isn't compared here. A guest beside a vacancy wasn't tried, and a large one may lie lower there. Nor was it tried on the sites of the Ti or inside that, where it may lie lower. Relaxations ran to 0.015 eV/Å, looser than the program's default, on 4 k-points with a Gaussian smearing of 0.25 eV. Each energy is a single point on 27 k-points, at a smearing of 0.15 eV, with a search for lower electronic states, extrapolated to no smearing. In those the program solves a few k-points and interpolates to the rest, which isn't its default, and the search's trials take a coarser mesh. The other cells' meshes are about as dense. The other methods are such single points on r²SCAN's lowest structures, scaled to their own volume of Al3Sc: PBEsol (330 eV, lengths × 0.9961) and RPBE (330 eV, lengths × 1.0128). Neighbours are an element's atoms up to 1.25 times as far as its nearest. A Bader charge is left out where the program warned that the basins are ill-defined. A segregation energy is a form's energy less that of the guest's lowest form in the perfect crystal, so a negative one means that the interface binds it. Whether the guest would dissolve or precipitate isn't tested.", "known_errors": "In our tests on 6 cases at interfaces, twice the area moved the lowest segregation energy by 0.04 eV on average (8% of the mean size, and at most 0.11 eV), and the change in the work of separation by 0.07 eV on average (8% of the mean size, and at most 0.18 eV). Harder searches on other potentials found a form over 0.05 eV lower, in the bulk or at the interface, in none of 20 random cases, and on the faces in 4 of 20. None of those tests had a compound wire or SiO2. ", "lab_check": "Too few measurements could be compared to pass or fail our segregation energies at interfaces. Against the only one, a loosely measured enthalpy at Al's interface with Al₂O₃, r²SCAN bound the guest too weakly, by 57% of the measured size.", "clean_interface": {"method": "r²SCAN", "surface_cells_of_wire_and_partner": [1, 4], "angle_between_their_shortest_lattice_vectors_deg": 0.0, "wire_strain_percent": 0, "partner_principal_strains_percent": [-1.6, -1.6], "wire_thickness_A": 14.2, "partner_thickness_A": 9.5, "wire_atoms_in_a_full_layer": 12, "wire_atoms_added_at_the_interface": 0, "wires_outer_layers": [{"atoms": 12, "spacing_from_the_partners_first_layer_A": 2.37}], "pairs_across_the_interface": {"Al-Ti": {"shortest_A": 2.79, "within_3.37_A": {"pairs_per_nm2": 31.1, "mean_A": 2.86}}, "Sc-Ti": {"shortest_A": 3.02, "within_3.96_A": {"pairs_per_nm2": 10.4, "mean_A": 3.02}}}, "work_of_separation_J_m2": 3.39, "work_of_parting_one_layer_within_the_wire_J_m2": 2.6, "found_by": "learned potentials' searches over translations and the number of the wire's formula units, with the lowest forms relaxed in r²SCAN. The orientation and termination were chosen, and the interface was kept sharp."}, "in_the_perfect_crystal": [{"form": "in place of Sc", "r²SCAN": {"site_without_the_guest": {"neighbours": "12 Al at a mean 2.89 Å", "Voronoi_volume_A3": 17.1}, "guest_to_neighbours_A": {"Al": [2.84, 2.84, 2.84, 2.84, 2.84, 2.84, 2.84, 2.84, 2.84, 2.84, 2.84, 2.84]}, "guest_Voronoi_volume_A3": 16.2, "largest_move_of_the_host_A": 0.05, "guest_Bader_charge_e": -2.5, "guest_Hirshfeld_moment_muB": 0.0}, "PBEsol": {"guest_Hirshfeld_moment_muB": 0.0}, "RPBE": {"guest_Hirshfeld_moment_muB": 0.0}}], "at_the_interface": [{"form": "in place of Sc, 1.3 Å from the plane", "such_places_per_nm2": 3.46, "r²SCAN": {"site_without_the_guest": {"neighbours": "9 Al at a mean 2.87 Å and 3 Ti at a mean 3.02 Å", "Voronoi_volume_A3": 17.4}, "guest_to_neighbours_A": {"Al": [2.72, 2.72, 2.72, 2.83, 2.83, 2.83, 2.83, 2.83, 2.84], "Ti": [3.01, 3.01, 3.02]}, "guest_Voronoi_volume_A3": 16.3, "largest_move_of_the_host_A": 0.1, "guest_Hirshfeld_moment_muB": 0.0, "segregation_energy_eV": -1.19}, "PBEsol": {"guest_Hirshfeld_moment_muB": 0.0}, "RPBE": {"guest_Hirshfeld_moment_muB": 0.0}}, {"form": "in place of Sc, 3.6 Å from the plane", "such_places_per_nm2": 3.46, "r²SCAN": {"site_without_the_guest": {"neighbours": "12 Al at a mean 2.91 Å", "Voronoi_volume_A3": 17.5}, "guest_to_neighbours_A": {"Al": [2.79, 2.79, 2.8, 2.84, 2.84, 2.84, 2.84, 2.84, 2.84, 2.94, 2.94, 2.94]}, "guest_Voronoi_volume_A3": 16.4, "largest_move_of_the_host_A": 0.08, "guest_Hirshfeld_moment_muB": 0.0, "segregation_energy_eV": -0.32}}], "lowest_form": {"segregation_energy_eV": {"r²SCAN": -1.19, "PBEsol": -1.11, "RPBE": -1.1}, "agreement": "The methods agree on the sign. In r²SCAN, PBEsol and RPBE the interface binds the guest. They span 0.09 eV, or 8% of the largest."}, "cohesion": {"method": "The cell is parted between its two materials by 13 Å of vacuum, with a dipole correction, and relaxed. The change in the work of separation is the guest's energy on the faces less that in its lowest form at the interface (Rice and Wang's measure), so a positive one strengthens it and a negative one embrittles it. This is ideal brittle parting, with no plasticity, and it matters only as far as the guest gathers there. r²SCAN relaxed 5 of the potential's forms on the faces. The two materials stay joined at the cell's second interface.", "lab_check": "This sort missed its lab check, of the sign of a guest's effect on adhesion. With the guest in the lowest form that counted on either face, r²SCAN (in some cases r²SCAN+rVV10) had the right sign in 12 of 13 cases where it lowers a measured adhesion, and in 6 of 11 where it raises one (3 of 11 before we found values on oxides' faces unsound, and stopped counting them). With the guest kept on the wire's face those were 9 of 13 and 9 of 11. Most of the measurements are loose, and a bare face can be far more reactive than a real one.", "doubts": ["Some of these results are doubtful; see the notes after them."], "with_the_guest_on_the_face_of_the_wire": {"form": "in place of Sc, 0.5 Å beneath the outermost plane of the face of Al3Sc, though open to the vacuum", "r²SCAN": {"site_without_the_guest": {"neighbours": "9 Al at a mean 2.88 Å"}, "guest_off_that_site_A": 0.31, "guest_to_neighbours_A": {"Al": [2.61, 2.62, 2.62, 2.83, 2.84, 2.84, 2.84, 2.85, 2.85]}, "largest_move_of_the_host_A": 0.1, "guest_Bader_charge_e": -2.58, "guest_Hirshfeld_moment_muB": 0.01, "change_in_work_function_eV": -0.01, "segregation_energy_eV": -1.12}, "PBEsol": {"guest_Hirshfeld_moment_muB": 0.0}, "RPBE": {"guest_Hirshfeld_moment_muB": 0.0}, "change_in_work_of_separation_eV_per_guest": {"r²SCAN": 0.07, "PBEsol": 0.07, "RPBE": 0.16}, "at_this_coverage": {"r²SCAN": {"J_m2": 0.01, "percent_of_the_clean_work": 0.4}}, "agreement": "The methods agree on the sign. In r²SCAN, PBEsol and RPBE it raises the work of separation of the interface. They span 0.09 eV, or 56% of the largest."}, "with_the_guest_on_the_face_of_the_other_material": {"form": "1.6 Å beyond the outermost plane of the face of Ti, with one Sc site left empty on the other face", "r²SCAN": {"site_without_the_guest": {"neighbours": "9 Al at a mean 2.88 Å"}, "guest_to_neighbours_A": {"Ti": [2.31, 2.61, 2.62]}, "largest_move_of_the_host_A": 0.43, "guest_Hirshfeld_moment_muB": 1.26, "change_in_work_function_eV": -0.07, "segregation_energy_eV": 3.06}, "PBEsol": {"guest_Hirshfeld_moment_muB": 0.05}, "RPBE": {"guest_Hirshfeld_moment_muB": 0.51}, "change_in_work_of_separation_eV_per_guest": {"r²SCAN": 4.25, "PBEsol": 3.83, "RPBE": 3.69}, "at_this_coverage": {"r²SCAN": {"J_m2": 0.78, "percent_of_the_clean_work": 23.1}}, "agreement": "The methods agree on the sign. In r²SCAN, PBEsol and RPBE it raises the work of this parting, which isn't the easiest. They span 0.56 eV, or 13% of the largest."}, "notes_on_the_results": {"doubts": ["In r²SCAN, PBEsol and RPBE, on the faces, the cell without the guest is magnetic, and the guest can change its moments.", "The clean Al3Sc parts more easily within itself, so this isn't where the joint would break, and its own atoms may also gain by staying on the other face."]}}, "structure": {"about": "The lowest form at the interface, relaxed in r²SCAN, in Å, from the guest outwards. The interface is normal to z.", "cell": [[8.669, 5.005, 0.0], [-8.669, 5.005, 0.0], [-2.89, 1.668, 23.633]], "atoms": "W 0.00 0.00 0.00; Al 1.44 -0.83 -2.15; Al -1.44 -0.83 -2.15; Al 0.00 1.67 -2.15; Al -1.43 -2.43 0.22; Al 1.43 -2.44 0.22; Al 2.82 -0.02 0.22; Al -2.82 -0.01 0.22; Al 1.39 2.46 0.23; Al -1.40 2.46 0.23; Ti -1.44 -0.83 2.52; Ti 1.43 -0.83 2.52; Ti 0.00 1.66 2.52; Sc 0.00 -3.34 -2.19; Sc 2.90 1.68 -2.19; Sc -2.90 1.68 -2.19; Ti 0.00 -3.39 2.44; Ti 2.94 1.70 2.44; Ti -2.94 1.70 2.44; Al 0.00 -1.66 -4.55; Al 1.44 0.84 -4.55; Al -1.45 0.84 -4.55; Al 2.88 -3.30 -2.15; Al -2.88 -3.30 -2.15; Al -4.30 -0.84 -2.16; Al 4.30 -0.84 -2.16; Al 1.42 4.15 -2.16; Al 4.26 -2.46 0.24; Al -4.26 -2.46 0.24; Al 0.00 4.92 0.23; Ti 0.00 -1.69 4.78; Ti 1.46 0.85 4.78; Ti -1.47 0.85 4.78; Ti 4.29 -0.81 2.61; Ti -2.85 -3.30 2.61; Ti -4.29 -0.81 2.61; Ti 1.44 4.13 2.61; Ti -1.44 4.13 2.61; Sc 2.88 -1.66 -4.52; Sc -2.88 -1.66 -4.52; Sc 0.00 3.33 -4.52; Sc 5.78 0.00 0.12; Sc -5.78 0.00 0.12; Ti 2.86 -1.65 4.92; Ti -2.86 -1.65 4.92; Ti 0.00 3.31 4.92; Al 1.44 -4.17 -4.56; Al -1.44 -4.17 -4.56; Al 4.33 0.84 -4.56; Al -4.34 0.84 -4.56; Ti 4.32 0.86 4.83; Ti -1.42 -4.17 4.84; Ti 2.90 3.32 4.83; Ti -2.91 3.32 4.84; Ti -4.33 0.86 4.84; Ti -5.82 1.70 2.61; Sc 0.00 0.00 -6.94; Ti -1.47 -0.84 7.29; Ti 1.46 -0.84 7.29; Ti 0.00 1.70 7.29; Al 1.44 -2.50 -6.91; Al 2.89 0.01 -6.91; Al -1.45 -2.50 -6.91; Al 1.44 2.51 -6.91; Al -2.89 0.01 -6.91; Al -1.45 2.51 -6.91; Al 5.77 -1.67 -4.56; Al -5.78 -1.67 -4.56; Al 7.25 -0.85 -2.15; Ti 2.88 1.67 7.19; Ti 0.00 -3.33 7.19; Ti -2.89 1.67 7.19; Ti 4.31 -0.85 7.30; Ti 1.42 4.16 7.30; Ti -2.89 -3.30 7.30; Ti -1.42 4.16 7.30; Ti -4.31 -0.85 7.30; Al 0.00 -5.00 -6.91; Al 4.33 -2.50 -6.91; Al -4.34 -2.50 -6.91; Ti -7.25 0.83 4.83; Sc 5.78 0.00 -6.94; Sc -5.78 0.00 -6.94; Al -1.43 -0.82 -9.31; Al 1.43 -0.82 -9.31; Al 0.00 1.65 -9.31; Ti -5.78 1.70 7.30; Ti 0.00 -1.68 9.52; Ti 1.45 0.84 9.52; Ti -1.46 0.84 9.52; Sc 0.00 -3.33 -9.28; Sc 2.89 1.67 -9.28; Sc -2.89 1.67 -9.28; Ti 2.89 -1.66 9.73; Ti -2.89 -1.66 9.73; Ti 0.00 3.34 9.73; Al 4.35 -0.82 -9.31; Al 2.89 -3.35 -9.32; Al -4.35 -0.82 -9.31; Ti -1.44 -4.16 9.52; Ti 4.32 0.84 9.52; Ti 2.89 3.33 9.52; Ti -4.33 0.84 9.52; Ti -2.89 3.33 9.52; Al 5.78 1.65 -9.32; Al 7.20 -0.82 -9.31; Al -7.21 -0.82 -9.31; Al 0.00 -1.61 -11.72; Al 1.39 0.81 -11.72; Al -1.40 0.81 -11.72; Ti -7.24 0.84 9.52; Sc 2.89 -1.66 -11.60; Sc -2.89 -1.66 -11.60; Sc 0.00 3.34 -11.60; Al 1.49 -4.19 -11.72; Al 4.38 0.81 -11.72; Al -4.38 0.81 -11.72; Al 5.78 -1.61 -11.72; Al -5.78 -1.61 -11.72; Al 7.17 0.81 -11.72"}, "run_times": ["relaxations with the learned potential PET-MAD, which propose the guest's sites, 3 runs (108 to 120 atoms): 73 to 186 s each on 16 vCPUs (AMD EPYC).", "r²SCAN relaxation, 14 runs (108 to 120 atoms): 44 to 2,316 s each on 8 vCPUs (AMD EPYC, AMD EPYC 9755, Intel Xeon, Intel Xeon 6975P-C, Intel Xeon Platinum 8259CL).", "r²SCAN single point, with a search for lower electronic states, in the DFT code, 5 runs (108 to 120 atoms): 219 to 3,445 s each on 8 vCPUs (AMD EPYC, Intel Xeon).", "PBEsol stresses of the perfect crystal, for its lattice, in the DFT code (4 atoms): 5 s on 16 vCPUs (AMD EPYC).", "PBEsol single point, with a search for lower electronic states, in the DFT code, 4 runs (108 to 120 atoms): 82 to 890 s each on 8 vCPUs (AMD EPYC, Intel Xeon, Intel Xeon Platinum 8259CL).", "RPBE stresses of the perfect crystal, for its lattice, in the DFT code (4 atoms): 5 s on 16 vCPUs (AMD EPYC).", "RPBE single point, with a search for lower electronic states, in the DFT code, 4 runs (108 to 120 atoms): 114 to 475 s each on 8 vCPUs (AMD EPYC, Intel Xeon 6975P-C).", "r²SCAN single point, with a search for lower electronic states, in the DFT code (120 atoms): 1,505 s on 16 vCPUs (AMD EPYC).", "r²SCAN single point, with a search for lower electronic states, in the DFT code, 2 runs (120 atoms): 96 to 110 s each on one H100.", "PBEsol single point, with a search for lower electronic states, in the DFT code, 2 runs (120 atoms): 44 to 45 s each on one H100.", "PBEsol single point, with a search for lower electronic states, in the DFT code (120 atoms): 39 s on one H200.", "RPBE single point, with a search for lower electronic states, in the DFT code, 2 runs (120 atoms): 45 to 47 s each on one H100.", "RPBE single point, with a search for lower electronic states, in the DFT code (120 atoms): 40 s on one H200."]}